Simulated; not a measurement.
{"formula": "Li3MnCr2Se6", "space_group": "C2/m", "property": "plasma frequency and Fermi velocity", "method": {"name": "r²SCAN", "program": "The DFT code and BoltzTraP2 26.3.1", "known_error": "In our tests on 28 metals, its plasma frequencies missed the measured ones by 13% in the median and were mostly too high, most of all in the magnets Fe and FeSn, at 1.7 and 2.6 times the measured."}, "notes": ["BoltzTraP2 interpolated the bands from 784 irreducible k-points. The sums over the Fermi surface are at 300 K, without spin–orbit coupling. The plasma frequency is Drude's, unscreened. All electrons are taken to have one mean free path λ, which isn't calculated. Correlations that make electrons heavier are left out.", "These are the figures of the magnetic order that is given, and can change much with that order.", "The remaining notes are on the crystal's structure and ground state.", "Without a U, r²SCAN can turn an insulating sulfide or selenide with moments into a metal, as r²SCAN did GaV₄S₈ in our tests, though most such metals had no gap in HSE06 either.", "r²SCAN can give a metal moments that are too large, or that the real one lacks, and can choose the wrong order."], "structure": {"cell": {"a": 6.427, "b": 11.154, "c": 6.622, "beta": 109.05}, "sites": [["Li", "2a", 0, 0, 0], ["Li", "4g", 0, 0.337, 0], ["Mn", "2d", 0, 0.5, 0.5], ["Cr", "4h", 0, 0.1669, 0.5], ["Se", "4i", 0.2367, 0, 0.7258], ["Se", "8j", 0.2458, 0.3304, 0.7272]], "relaxed_in": "r²SCAN", "starting_structure": "a calculated one from the Alexandria database"}, "values": {"plasma_frequency_eV": 1.28, "rms_fermi_velocity_1e5_m_per_s": 1.77, "resistivity_times_mean_free_path_1e-16_ohm_m2": 60.7, "lowest_plasma_frequency_eV": 1.01, "highest_plasma_frequency_eV": 1.67, "resistivity_times_mean_free_path_along_best_axis_1e-16_ohm_m2": 37.8, "resistivity_times_mean_free_path_along_worst_axis_1e-16_ohm_m2": 87.6, "spin_polarisation_of_current_percent": 100}, "ground_state": {"method": "r²SCAN", "program": "dft", "energy_above_hull_meV_per_atom": 25, "magnetic_order": "ferromagnetic"}, "notes_on_the_results": {"notes": ["The plasma frequency is 1.67 eV at 16° from [101], 1.05 along b and 1.01 at 14° from [10−1], with a root mean square of 1.28.", "The resistivity times λ is 37.8 × 10⁻¹⁶ Ω m² at 20° from the normal to the bc plane, 86.5 at 20° from c and 87.6 along b, with a harmonic mean of 60.7.", "The mean plasma frequency is 1.28 eV for the majority spin and 0.00 eV for the minority spin, which add in squares. In these sums the two spins have 0.37 and 0.00 states per eV and atom. With one relaxation time, the current's spin polarisation is 100%, in favour of the majority spin.", "The remaining notes are on the crystal's structure and ground state.", "The ground state's Fermi level lies about 0.7 eV below a gap of about 0.4 eV, with 1 hole between them for every 12 atoms."]}, "run_times": {"this_property": ["r²SCAN single point with band energies, 6 runs (12 atoms, 8×8×8 k-mesh, spin-polarised): from 26 s (bands at 110 k-points) to 2.2 min (bands at 392 k-points) on 16 vCPUs, summing to 6.5 min.", "BoltzTraP2, band interpolation and Boltzmann transport, 3 runs (12 atoms, 7 bands): from 4 s (110 irreducible k-points) to 6 s (784 irreducible k-points) on 4 vCPUs (AMD EPYC), summing to 14 s.", "Together these used 1.7 vCPU-hours."]}}